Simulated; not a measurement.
{"reaction": "B(SiMe3)Cl2 → BCl2 + SiMe3", "what": "Loss of SiMe3 from dichloro(trimethylsilyl)borane as a radical, in the gas", "ligands": {"SiMe3": "trimethylsilyl"}, "about": "Each species is calculated as one uncharged molecule in vacuum, in its lowest form found, whatever its form in a real solid, liquid or vapour. Molecules are chosen to fill series, and some have never been made.", "series": ["Loss of SiMe3 from M(SiMe3)Cl2 as a radical, in the gas", "Loss of X from BCl2X as a radical, in the gas", "Loss of SiMe3 from B(SiMe3)Z2 as a radical, in the gas"], "method": {"program": "The DFT code, in Gaussian basis sets, with all electrons and scalar relativity (X2C).", "structures": "Shapes, conformers and spins were searched with the learned potential OrbMol-v2. The lowest few of each spin were then relaxed in PBE0-D3(BJ), which also gave the harmonic vibrations. That used x2c-TZVPPall on C and H, and the energies' basis on other atoms.", "energies": "Single points on those structures, each with a search for lower electronic states, in x2c-TZVPPall (quadruple zeta from K on) with added diffuse functions, and with no counterpoise correction. Open shells are unrestricted, and so is a singlet where that lowers it. Each species has the spin that is lowest in ωB97M-V, which is the main method. ωB97M(2) is a double hybrid.", "CCSD(T)": "On restricted Hartree–Fock orbitals, in x2c-TZVPPall, plus MP2's change on going to x2c-QZVPPall with added diffuse functions. Hf to Hg instead have cc-pwCVTZ-PP and cc-pwCVQZ-PP, with core potentials. The valence is correlated, with any shells just under it, and the rest is frozen. It isn't extrapolated to a complete basis.", "thermal_terms": "An ideal gas at 1 bar, of rigid rotors with PBE0-D3(BJ)'s unscaled harmonic vibrations. The entropy of modes under about 100 cm⁻¹ is damped by Grimme's formula. Only one conformer counts, so entropies and free energies of floppy molecules are rough. All the methods share these terms, and the spin–orbit shift.", "charges_and_bond_orders": "Intrinsic charges and spin populations come from the DFT code's own form of intrinsic atomic orbitals, and bond orders are Wiberg–Mayer indices in similar orbitals.", "spin_orbit_coupling": "Only degenerate radicals' first-order lowering is counted, from their PBE0 orbitals, or for a free atom from the DFT code's built-in PBE atom."}, "check_against_measurements": "This reaction counts as unchecked, as the check had too few cases like it. On 36 measured main-group bond enthalpies (nearly all to H, halogens or alkyls, and none of them to Ga or In), ωB97M-V is off by a mean of 10 kJ/mol (3.1%), and passes the marks that were set beforehand.", "check_of_the_search": "Of 139 random reactions that were searched again, with 2.5 times the effort and other random starts, 0 of 263 species and 2 of 32 saddles came out over 4 kJ/mol lower. The largest fall in a barrier was 41 kJ/mol (13%). The reaction enthalpies moved by a mean of 0.1 kJ/mol (0.04%). That leaves out 1 whose repeat hadn't ended.", "products_less_reactants": {"enthalpy_at_298_K_kJ_per_mol": {"ωB97M-V": 383.0, "PBE0-D3(BJ)": 357.9, "r²SCAN-D4": 340.5, "ωB97M(2)": 376.7, "CCSD(T)": 372.3}, "agreement": "The 5 values agree on its sign. They span 42 kJ/mol, or 11% of ωB97M-V's.", "its_parts_kJ_per_mol": {"ωB97M-V electronic energy": 391.7, "spin–orbit shift": 0.0, "PBE0-D3(BJ) zero-point energy": -9.5, "heating to 298 K": 0.8}, "PBE0-D3(BJ)_entropy_at_298_K_J_per_mol_K": 161, "ωB97M-V_Gibbs_energy_at_1_bar_kJ_per_mol": {"298 K": 335, "500 K": 301, "700 K": 267}, "D3(BJ)_dispersion's_part_of_PBE0's_value_kJ_per_mol": 12.7}, "the_broken_bond_in_PBE0-D3(BJ)": {"ligand": "SiMe3", "distances_Å": {"B–Si": 2.026}, "bond_order": 0.91, "relaxed_force_constant_N_per_m": 209, "ligand's_intrinsic_charge_e": 0.19, "ligand's_Bader_charge_e": 0.66, "electronic_energy_to_part_the_unrelaxed_fragments_kJ_per_mol": 372, "their_relaxation_afterwards_kJ_per_mol": {"the rest": -6, "the ligand": 0}}, "ceilings_on_the_rate": {"method": "A rough ceiling, as no path was searched: the equilibrium constant, times the rate at which the two products would rejoin if every collision of hard spheres 5 Å across did so, and at most kT/h. A barrier to rejoining, a change of spin or the need to line up makes the real rate lower, perhaps by powers of ten. It's the forward rate alone, in the high-pressure limit, so a small molecule at a reactor's pressure can be far slower, and a surface far faster. The rates aren't checked against measurements, and an error of 10 kJ/mol changes one 8-fold at 300 °C. The methods share their entropies, whose error can be tenfold too, and isn't in the spread.", "200 °C": {"log10_of_the_rate_per_s": {"ωB97M-V": -23.9, "PBE0-D3(BJ)": -21.2, "r²SCAN-D4": -19.2, "ωB97M(2)": -23.2, "CCSD(T)": -22.8}, "spread_across_methods_in_powers_of_ten": 4.7, "in_ωB97M-V": {"set_by": "the products' parting", "ΔH_kJ_per_mol": 381, "log10_of_the_prefactor_of_exp(−ΔH/RT)_per_s": 18.1}}, "300 °C": {"log10_of_the_rate_per_s": {"ωB97M-V": -16.6, "PBE0-D3(BJ)": -14.3, "r²SCAN-D4": -12.7, "ωB97M(2)": -16.0, "CCSD(T)": -15.6}, "spread_across_methods_in_powers_of_ten": 3.9, "in_ωB97M-V": {"set_by": "the products' parting", "ΔH_kJ_per_mol": 380, "log10_of_the_prefactor_of_exp(−ΔH/RT)_per_s": 18.0}}, "400 °C": {"log10_of_the_rate_per_s": {"ωB97M-V": -11.4, "PBE0-D3(BJ)": -9.4, "r²SCAN-D4": -8.1, "ωB97M(2)": -10.9, "CCSD(T)": -10.6}, "spread_across_methods_in_powers_of_ten": 3.3, "in_ωB97M-V": {"set_by": "the products' parting", "ΔH_kJ_per_mol": 378, "log10_of_the_prefactor_of_exp(−ΔH/RT)_per_s": 18.0}}}, "species": [{"species": "B(SiMe3)Cl2", "name": "dichloro(trimethylsilyl)borane", "formula": "C3H9BCl2Si", "spin": "singlet", "starts_relaxed": {"by the learned potential": 24, "by DFT, until clearly higher": 1}, "in_PBE0-D3(BJ)": {"bonds_to_the_centre": [{"ligand": "SiMe3", "count": 1, "distances_Å": {"B–Si": 2.026}, "bond_order": 0.91, "relaxed_force_constant_N_per_m": 209, "ligand's_intrinsic_charge_e": 0.19}, {"ligand": "Cl", "count": 2, "distances_Å": {"B–Cl": 1.751}, "bond_order": 1.24, "relaxed_force_constant_N_per_m": 328, "ligand's_intrinsic_charge_e": -0.06}], "angles_degrees": {"Cl–B–Cl": [117], "Cl–B–Si": [121, 122]}, "centre's_charge_e": {"intrinsic": -0.07, "Bader": 0.77}, "dipole_moment_D": 1.53, "highest_filled_level_eV": -7.68, "orbital_gap_eV": 5.8, "zero_point_energy_kJ_per_mol": 308.9, "entropy_at_298_K_J_per_mol_K": 446, "strongest_harmonic_infrared_bands_[cm⁻¹,km/mol]": [[755, 51], [836, 186], [858, 101], [909, 255], [1270, 59]], "atoms_Å": "B 0.000 0.000 0.000; C 2.412 -2.047 0.347; Si 2.010 -0.234 0.096; C 2.805 0.414 -1.471; C 2.597 0.761 1.579; H 3.490 -2.189 0.464; H 1.920 -2.435 1.241; H 2.085 -2.649 -0.504; H 2.470 -0.148 -2.346; H 3.893 0.333 -1.416; H 2.551 1.463 -1.633; H 3.680 0.664 1.693; H 2.365 1.822 1.464; H 2.128 0.409 2.500; Cl -0.747 1.167 -1.071; Cl -1.059 -0.932 1.039"}}, {"species": "BCl2", "name": "boron dichloride", "formula": "BCl2", "spin": "doublet", "⟨S²⟩_in_ωB97M-V": 0.752, "starts_relaxed": {"by the learned potential": 8, "by DFT, until clearly higher": 3}, "in_PBE0-D3(BJ)": {"bonds_to_the_centre": [{"ligand": "Cl", "count": 2, "distances_Å": {"B–Cl": 1.719}, "bond_order": 1.35, "relaxed_force_constant_N_per_m": 373, "ligand's_intrinsic_charge_e": -0.01}], "angles_degrees": {"Cl–B–Cl": [125]}, "centre's_charge_e": {"intrinsic": 0.02, "Bader": 1.42}, "centre's_intrinsic_spin_population": 0.88, "dipole_moment_D": 0.28, "highest_filled_level_eV": -6.45, "orbital_gap_eV": 4.4, "zero_point_energy_kJ_per_mol": 11.9, "entropy_at_298_K_J_per_mol_K": 270, "strongest_harmonic_infrared_bands_[cm⁻¹,km/mol]": [[282, 1], [703, 19], [1008, 388]], "atoms_Å": "B 0.000 0.000 0.000; Cl -1.614 -0.338 0.486; Cl 0.955 -0.980 -1.041"}}, {"species": "SiMe3", "name": "trimethylsilyl radical", "formula": "C3H9Si", "smiles": "C[Si](C)C", "spin": "doublet", "⟨S²⟩_in_ωB97M-V": 0.751}], "run_times": ["search over shapes, conformers and spins, with the learned potential OrbMol-v2, 3 runs (3 to 16 atoms): 9 to 44 s each on 4 vCPUs (AMD EPYC, Intel Xeon).", "PBE0-D3(BJ) relaxations and vibrations, in the DFT code (16 atoms): 80 s on 8 vCPUs (AMD EPYC).", "single points in four functionals, with PBE0's charges and bond orders, in the DFT code (16 atoms): 98 s on 8 vCPUs (AMD EPYC).", "PBE0-D3(BJ) relaxations and vibrations, in the DFT code, 2 runs (3 to 13 atoms): 36 to 58 s each on 4 vCPUs (AMD EPYC, Intel Xeon).", "single points in four functionals, with PBE0's charges and bond orders, in the DFT code, 2 runs (3 to 13 atoms): 13 to 38 s each on 4 vCPUs (AMD EPYC).", "CCSD(T) in a triple-zeta basis, and MP2 in a quadruple-zeta one, in the DFT code, 2 runs (13 to 16 atoms): 49 to 179 s each on 16 vCPUs (AMD EPYC).", "CCSD(T) in a triple-zeta basis, and MP2 in a quadruple-zeta one, in the DFT code (3 atoms): 8 s on 4 vCPUs (AMD EPYC).", "PBE0-D3(BJ) single points of the two unrelaxed fragments, in the DFT code (3 atoms): 7 s on 4 vCPUs (AMD EPYC)."]}